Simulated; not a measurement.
{"formula": "Mo2Cr", "space_group": "Cmcm", "property": "altermagnetism and spin splitting", "method": {"name": "r²SCAN", "program": "dft", "known_error": "Its classing of a given order agreed with a second analysis for all 137 antiferromagnets in our tests, so it is as sure as the calculated order and structure."}, "notes": ["The remaining notes are on the crystal's structure and ground state.", "r²SCAN puts the magnetic metals Cr, Fe and Co too low in energy beside many of their compounds, so one that has been made can seem unstable, most of all where that element is among its competing phases.", "r²SCAN can give a metal moments that are too large, or that the real one lacks, and can choose the wrong order."], "values": {"is_altermagnet": false, "largest_spin_moment_within_a_sphere_μB": 1.24}, "structure": {"cell": {"a": 3.079, "b": 12.996, "c": 4.344}, "sites": [["Mo", "4c", 0, 0.081, 0.25], ["Mo", "4c", 0, 0.7492, 0.25], ["Cr", "4c", 0, 0.4191, 0.25]], "relaxed_in": "r²SCAN", "starting_structure": "a calculated one from the Alexandria database"}, "ground_state": {"method": "r²SCAN", "program": "dft", "energy_above_hull_meV_per_atom": 143, "magnetic_order": "antiferromagnetic"}, "notes_on_the_results": {"notes": ["In the calculated order, spins are opposed in all of the Cr–Mo1 pairs at 2.61 Å and in all at 2.66 Å. An element's sites are numbered as they come in the structure. The real crystal's pattern can be another.", "It isn't an altermagnet, since a translation takes one spin's atoms to the other's, which makes the two spins' bands the same at every k-point. None of the orders that were searched is one."]}}